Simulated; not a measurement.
{"formula": "Mg2PdCu", "space_group": "P4/mmm", "property": "relaxed structure and formation energy", "method": {"name": "r²SCAN", "program": "dft", "known_error": "On alloys and other crystals with few anions or none in our tests, it missed measured formation enthalpies by 0.05 eV per atom and volumes by 1.5% on average. Its competing phases and elements may have used any of our builds. Put on one zero, their energies agreed within 0.13 meV per atom in nine of ten, but about one magnetic run in fifty ended in another state."}, "notes": ["A learned potential took the relaxation's first steps, and DFT finished it. No distortion of lower symmetry was looked for, except any that an order of spins or orbitals brings, so the crystal may be unstable against one.", "The hull is built from a list of measured and predicted phases of these elements, in the same method. Most of those were relaxed by a learned potential and then loosely by DFT, which in a few left the potential's cell as it was.", "In our tests the cohesive energies of 22 transition metals missed by 0.4 eV per atom on average, and a compound carries its elements' errors in proportion.", "The states at the Fermi level are averaged over about 0.1 eV.", "The formation energy is relative to hcp Mg, fcc Pd (ferromagnetic in r²SCAN, unlike the real metal; the moments lower that metal by about 10 meV per Pd atom) and fcc Cu."], "structure": {"cell": {"a": 3.148, "c": 6.254}, "sites": [["Mg", "2g", 0, 0, 0.251], ["Pd", "1c", 0.5, 0.5, 0], ["Cu", "1d", 0.5, 0.5, 0.5]], "relaxed_in": "r²SCAN", "before_relaxation": {"source": "a calculated one, made by putting other elements into a structure from the Materials Project or the Crystallography Open Database and relaxing it with the learned potential PET-OMat", "space_group": "P4/mmm", "cell": {"a": 3.135, "c": 6.454}, "sites": [["Mg", "2g", 0, 0, 0.2511], ["Pd", "1c", 0.5, 0.5, 0], ["Cu", "1d", 0.5, 0.5, 0.5]]}}, "values": {"formation_energy_eV_per_atom": -0.387, "energy_above_hull_meV_per_atom": 37, "cohesive_energy_eV_per_atom": 3.24, "band_gap_eV": 0.0, "states_at_fermi_level_per_eV_per_atom": 0.33, "unenhanced_sommerfeld_coefficient_mJ_per_K2_per_mol_of_atoms": 0.79, "density_g_per_cm3": 5.86, "volume_Å3_per_atom": 15.49, "magnetic_order": "none", "dimensions_of_bonding": 3, "is_polar": false, "nearest_neighbours_Å": {"Mg–Cu": 2.72, "Mg–Pd": 2.72}, "neighbours": {"Mg": "4 Cu at 2.72 Å, 4 Pd at 2.72 Å and 6 Mg (1 at 3.11, 1 at 3.14 and 4 at 3.15 Å)", "Pd": "8 Mg at 2.72 Å, 2 Cu at 3.13 Å and 4 Pd at 3.15 Å", "Cu": "8 Mg at 2.72 Å, 2 Pd at 3.13 Å and 4 Cu at 3.15 Å"}, "lowest_mixture_of_other_formulas": [{"formula": "MgCu2", "space_group": "Fd-3m", "share_of_atoms": 0.375, "formation_energy_eV_per_atom": -0.126, "structure_is_from": "the Materials Project"}, {"formula": "Mg2Pd", "space_group": "Fd-3m", "share_of_atoms": 0.375, "formation_energy_eV_per_atom": -0.528, "structure_is_from": "the Materials Project"}, {"formula": "MgPd", "space_group": "Pm-3m", "share_of_atoms": 0.25, "formation_energy_eV_per_atom": -0.717, "structure_is_from": "the Materials Project"}], "energy_above_that_mixture_meV_per_atom": 37}, "notes_on_the_results": {"notes": ["Another structure of this formula, one from Alexandria in space group Fm-3m, lies 2 meV per atom below the crystal, which counts as a tie, and has nearly the same volume.", "The relaxed crystal is itself among the listed phases, one built by analogy with a form of Mg₂PdAg.", "No lower state came from starting with parallel or opposed spins."]}, "run_times": {"relaxation_and_ground_state": ["The learned potential PET-MAD, first guess at the structure, which DFT may not use (4 atoms): 13 s on 4 vCPUs (AMD EPYC).", "r²SCAN single point, 9 runs: from 5 s (4 atoms, 512 k-points, light settings) to 17 s (8 atoms, 256 k-points, spin-polarised, light settings) on 4 vCPUs (AMD EPYC), summing to 90 s.", "r²SCAN relaxation (4 atoms, 576 k-points, 4 steps): 11 s on 4 vCPUs (AMD EPYC).", "r²SCAN relaxation (4 atoms, 3,388 k-points, 6 steps): 11 s on 16 vCPUs (AMD EPYC).", "r²SCAN single point with band energies (4 atoms, 810 k-points, bands at 306 k-points): 10 s on 4 vCPUs (AMD EPYC).", "Together these used 11 vCPU-minutes."]}}